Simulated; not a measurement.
{"series": "A molecule breaks one of a surface atom's bonds (the proton's relay: none; the surface: Ge(111), with one H on each top Ge atom; the site: 1; the bond: to *Ge (a back bond); the atom's end groups: Cl₃; the atom's bonds to the solid: 1; the added atom: Ge)", "what_changes": "the etchant", "about": "These values are gathered from the members' own records, and the series may have further members that aren't given here. A pair of members is compared in the methods that have both. The methods disagree on it if two put it in opposite orders, each by more than any stated margin, and it's otherwise too close to tell if one is within that margin. Signs are counted likewise. A percentage is null where the mean size is within the margin. Agreement between methods doesn't show that they're right.", "quantities": [{"quantity": "the barrier from the lowest earlier minimum on the surface to the saddle, in eV", "methods_and_checks": ["Plane-wave PAW DFT on slabs in VASP 6.6.1, with no zero-point terms. A learned potential proposed the structures, r²SCAN+rVV10 converged them, and any other method is a single point on those. Where 17 saddles from the same search were set against experiments, mostly for small molecules on silicon and metals, r²SCAN+rVV10's energy from the gas was off by 0.38 eV on average (70% of their mean size), and too low in 16. Against seven measured activation energies of eliminations from silanes, halodisilanes and germanes in the gas, r²SCAN+rVV10 with zero-point terms was off by 0.18 eV on average (8%), and missed our mark on the changes between like reactions (0.28 eV off, or about 100% of their mean size). On those molecules ωB97M-V (7%) and CCSD(T) (5%) met our marks. The highest step of one atom's removal didn't predict the measured activation energies of eight whole etches of Si and SiO₂, and missed our mark. Three of those, all by halogens or their atoms, had a stage for which no path to a stable product was found, and the other five were off by 0.8 eV on average (about 80%). These checks, and any counts of repeated searches, are from calculations in our DFT code, another code. The quickest 26 of 28 steps that were searched afresh in both codes had the same sort of outcome, though in one a search found only a part of the path. Their r²SCAN+rVV10 barriers and other energies differed by a mean 0.018 eV (under 2%), and by at most 0.05 eV but for two reaction energies (0.13 and 0.28 eV), whose searches probably found different products. The other 2 weren't compared. RPBE has no dispersion term, so can put a state that dispersion binds, as it does a large adsorbed molecule, far too high. The methods' agreement is therefore also counted without it. A value “on a cluster” is a hybrid's on the slab, corrected to the named method on a cluster that is cut from it, and so isn't independent of that hybrid's."], "members": [{"member": "HCl", "r²SCAN+rVV10": 2.22, "HSE06-D3(BJ)": 2.39, "rev-vdW-DF2": 2.1, "RPBE": 2.3, "ωB97M-V on a cluster": 2.58}, {"member": "HF", "r²SCAN+rVV10": 2.23, "HSE06-D3(BJ)": 2.48, "rev-vdW-DF2": 2.15, "RPBE": 2.23, "ωB97M-V on a cluster": 2.55}, {"member": "H₂O", "r²SCAN+rVV10": 2.28, "HSE06-D3(BJ)": 2.47, "rev-vdW-DF2": 2.14, "RPBE": 2.04, "ωB97M-V on a cluster": 2.57}], "agreement": {"margin": 0.03, "all methods but RPBE and ωB97M-V on a cluster": {"on_each_member's_sign": {"agree": 3, "disagree": 0}, "on_each_pair's_order": {"agree": 1, "disagree": 0, "too_close_to_tell": 2}}, "all methods": {"on_each_member's_sign": {"agree": 3, "disagree": 0}, "on_each_pair's_order": {"agree": 0, "disagree": 3}}, "HSE06-D3(BJ) against r²SCAN+rVV10": {"on_each_member's_sign": {"agree": 3, "disagree": 0}, "on_each_pair's_order": {"agree": 1, "disagree": 0, "too_close_to_tell": 2}, "mean_difference": 0.203, "mean_absolute_difference_as_percent_of_the_mean_size": 9.1, "mean_absolute_difference_in_changes_between_members_as_percent_of_their_mean_size": 133.3}, "rev-vdW-DF2 against r²SCAN+rVV10": {"on_each_member's_sign": {"agree": 3, "disagree": 0}, "on_each_pair's_order": {"agree": 1, "disagree": 0, "too_close_to_tell": 2}, "mean_difference": -0.113, "mean_absolute_difference_as_percent_of_the_mean_size": 5.1, "mean_absolute_difference_in_changes_between_members_as_percent_of_their_mean_size": 100.0}, "RPBE against r²SCAN+rVV10": {"on_each_member's_sign": {"agree": 3, "disagree": 0}, "on_each_pair's_order": {"agree": 0, "disagree": 2, "too_close_to_tell": 1}, "mean_difference": -0.0533, "mean_absolute_difference_as_percent_of_the_mean_size": 4.8, "mean_absolute_difference_in_changes_between_members_as_percent_of_their_mean_size": 533.3}, "ωB97M-V on a cluster against r²SCAN+rVV10": {"on_each_member's_sign": {"agree": 3, "disagree": 0}, "on_each_pair's_order": {"agree": 0, "disagree": 0, "too_close_to_tell": 3}, "mean_difference": 0.323, "mean_absolute_difference_as_percent_of_the_mean_size": 14.4, "mean_absolute_difference_in_changes_between_members_as_percent_of_their_mean_size": 116.7}}}, {"quantity": "the largest rise on the whole way from the reactants to the products, any desorption included, in eV", "methods_and_checks": ["Plane-wave PAW DFT on slabs in VASP 6.6.1, with no zero-point terms. A learned potential proposed the structures, r²SCAN+rVV10 converged them, and any other method is a single point on those. Where 17 saddles from the same search were set against experiments, mostly for small molecules on silicon and metals, r²SCAN+rVV10's energy from the gas was off by 0.38 eV on average (70% of their mean size), and too low in 16. Against seven measured activation energies of eliminations from silanes, halodisilanes and germanes in the gas, r²SCAN+rVV10 with zero-point terms was off by 0.18 eV on average (8%), and missed our mark on the changes between like reactions (0.28 eV off, or about 100% of their mean size). On those molecules ωB97M-V (7%) and CCSD(T) (5%) met our marks. The highest step of one atom's removal didn't predict the measured activation energies of eight whole etches of Si and SiO₂, and missed our mark. Three of those, all by halogens or their atoms, had a stage for which no path to a stable product was found, and the other five were off by 0.8 eV on average (about 80%). These checks, and any counts of repeated searches, are from calculations in our DFT code, another code. The quickest 26 of 28 steps that were searched afresh in both codes had the same sort of outcome, though in one a search found only a part of the path. Their r²SCAN+rVV10 barriers and other energies differed by a mean 0.018 eV (under 2%), and by at most 0.05 eV but for two reaction energies (0.13 and 0.28 eV), whose searches probably found different products. The other 2 weren't compared. RPBE has no dispersion term, so can put a state that dispersion binds, as it does a large adsorbed molecule, far too high. The methods' agreement is therefore also counted without it. A value “on a cluster” is a hybrid's on the slab, corrected to the named method on a cluster that is cut from it, and so isn't independent of that hybrid's."], "members": [{"member": "HCl", "r²SCAN+rVV10": 2.22, "HSE06-D3(BJ)": 2.39, "rev-vdW-DF2": 2.1, "RPBE": 2.34, "ωB97M-V on a cluster": 2.58}, {"member": "HF", "r²SCAN+rVV10": 2.23, "HSE06-D3(BJ)": 2.48, "rev-vdW-DF2": 2.15, "RPBE": 2.23, "ωB97M-V on a cluster": 2.55}, {"member": "H₂O", "r²SCAN+rVV10": 2.28, "HSE06-D3(BJ)": 2.47, "rev-vdW-DF2": 2.14, "RPBE": 2.07, "ωB97M-V on a cluster": 2.57}], "agreement": {"margin": 0.03, "all methods but RPBE and ωB97M-V on a cluster": {"on_each_member's_sign": {"agree": 3, "disagree": 0}, "on_each_pair's_order": {"agree": 1, "disagree": 0, "too_close_to_tell": 2}}, "all methods": {"on_each_member's_sign": {"agree": 3, "disagree": 0}, "on_each_pair's_order": {"agree": 0, "disagree": 3}}, "HSE06-D3(BJ) against r²SCAN+rVV10": {"on_each_member's_sign": {"agree": 3, "disagree": 0}, "on_each_pair's_order": {"agree": 1, "disagree": 0, "too_close_to_tell": 2}, "mean_difference": 0.203, "mean_absolute_difference_as_percent_of_the_mean_size": 9.1, "mean_absolute_difference_in_changes_between_members_as_percent_of_their_mean_size": 133.3}, "rev-vdW-DF2 against r²SCAN+rVV10": {"on_each_member's_sign": {"agree": 3, "disagree": 0}, "on_each_pair's_order": {"agree": 1, "disagree": 0, "too_close_to_tell": 2}, "mean_difference": -0.113, "mean_absolute_difference_as_percent_of_the_mean_size": 5.1, "mean_absolute_difference_in_changes_between_members_as_percent_of_their_mean_size": 100.0}, "RPBE against r²SCAN+rVV10": {"on_each_member's_sign": {"agree": 3, "disagree": 0}, "on_each_pair's_order": {"agree": 0, "disagree": 2, "too_close_to_tell": 1}, "mean_difference": -0.03, "mean_absolute_difference_as_percent_of_the_mean_size": 4.9, "mean_absolute_difference_in_changes_between_members_as_percent_of_their_mean_size": 550.0}, "ωB97M-V on a cluster against r²SCAN+rVV10": {"on_each_member's_sign": {"agree": 3, "disagree": 0}, "on_each_pair's_order": {"agree": 0, "disagree": 0, "too_close_to_tell": 3}, "mean_difference": 0.323, "mean_absolute_difference_as_percent_of_the_mean_size": 14.4, "mean_absolute_difference_in_changes_between_members_as_percent_of_their_mean_size": 116.7}}}, {"quantity": "the saddle's energy from the gas, in eV", "methods_and_checks": ["Plane-wave PAW DFT on slabs in VASP 6.6.1, with no zero-point terms. A learned potential proposed the structures, r²SCAN+rVV10 converged them, and any other method is a single point on those. Where 17 saddles from the same search were set against experiments, mostly for small molecules on silicon and metals, r²SCAN+rVV10's energy from the gas was off by 0.38 eV on average (70% of their mean size), and too low in 16. Against seven measured activation energies of eliminations from silanes, halodisilanes and germanes in the gas, r²SCAN+rVV10 with zero-point terms was off by 0.18 eV on average (8%), and missed our mark on the changes between like reactions (0.28 eV off, or about 100% of their mean size). On those molecules ωB97M-V (7%) and CCSD(T) (5%) met our marks. The highest step of one atom's removal didn't predict the measured activation energies of eight whole etches of Si and SiO₂, and missed our mark. Three of those, all by halogens or their atoms, had a stage for which no path to a stable product was found, and the other five were off by 0.8 eV on average (about 80%). These checks, and any counts of repeated searches, are from calculations in our DFT code, another code. The quickest 26 of 28 steps that were searched afresh in both codes had the same sort of outcome, though in one a search found only a part of the path. Their r²SCAN+rVV10 barriers and other energies differed by a mean 0.018 eV (under 2%), and by at most 0.05 eV but for two reaction energies (0.13 and 0.28 eV), whose searches probably found different products. The other 2 weren't compared. RPBE has no dispersion term, so can put a state that dispersion binds, as it does a large adsorbed molecule, far too high. The methods' agreement is therefore also counted without it. A value “on a cluster” is a hybrid's on the slab, corrected to the named method on a cluster that is cut from it, and so isn't independent of that hybrid's."], "members": [{"member": "HCl", "r²SCAN+rVV10": 1.98, "HSE06-D3(BJ)": 2.12, "rev-vdW-DF2": 1.85, "RPBE": 2.34, "ωB97M-V on a cluster": 2.34}, {"member": "HF", "r²SCAN+rVV10": 1.94, "HSE06-D3(BJ)": 2.24, "rev-vdW-DF2": 1.9, "RPBE": 2.19, "ωB97M-V on a cluster": 2.33}, {"member": "H₂O", "r²SCAN+rVV10": 2.0, "HSE06-D3(BJ)": 2.23, "rev-vdW-DF2": 1.89, "RPBE": 2.07, "ωB97M-V on a cluster": 2.34}], "agreement": {"margin": 0.03, "all methods but RPBE and ωB97M-V on a cluster": {"on_each_member's_sign": {"agree": 3, "disagree": 0}, "on_each_pair's_order": {"agree": 0, "disagree": 1, "too_close_to_tell": 2}}, "all methods": {"on_each_member's_sign": {"agree": 3, "disagree": 0}, "on_each_pair's_order": {"agree": 0, "disagree": 3}}, "HSE06-D3(BJ) against r²SCAN+rVV10": {"on_each_member's_sign": {"agree": 3, "disagree": 0}, "on_each_pair's_order": {"agree": 0, "disagree": 1, "too_close_to_tell": 2}, "mean_difference": 0.223, "mean_absolute_difference_as_percent_of_the_mean_size": 11.3, "mean_absolute_difference_in_changes_between_members_as_percent_of_their_mean_size": 266.7}, "rev-vdW-DF2 against r²SCAN+rVV10": {"on_each_member's_sign": {"agree": 3, "disagree": 0}, "on_each_pair's_order": {"agree": 0, "disagree": 1, "too_close_to_tell": 2}, "mean_difference": -0.0933, "mean_absolute_difference_as_percent_of_the_mean_size": 4.7, "mean_absolute_difference_in_changes_between_members_as_percent_of_their_mean_size": 150.0}, "RPBE against r²SCAN+rVV10": {"on_each_member's_sign": {"agree": 3, "disagree": 0}, "on_each_pair's_order": {"agree": 1, "disagree": 1, "too_close_to_tell": 1}, "mean_difference": 0.227, "mean_absolute_difference_as_percent_of_the_mean_size": 11.5, "mean_absolute_difference_in_changes_between_members_as_percent_of_their_mean_size": 483.3}, "ωB97M-V on a cluster against r²SCAN+rVV10": {"on_each_member's_sign": {"agree": 3, "disagree": 0}, "on_each_pair's_order": {"agree": 0, "disagree": 0, "too_close_to_tell": 3}, "mean_difference": 0.363, "mean_absolute_difference_as_percent_of_the_mean_size": 18.4, "mean_absolute_difference_in_changes_between_members_as_percent_of_their_mean_size": 83.3}}}, {"quantity": "the adsorption energy, in eV", "methods_and_checks": ["Plane-wave PAW DFT on slabs in VASP 6.6.1, with no zero-point terms. A learned potential proposed the structures, r²SCAN+rVV10 converged them, and any other method is a single point on those. Where 17 saddles from the same search were set against experiments, mostly for small molecules on silicon and metals, r²SCAN+rVV10's energy from the gas was off by 0.38 eV on average (70% of their mean size), and too low in 16. Against seven measured activation energies of eliminations from silanes, halodisilanes and germanes in the gas, r²SCAN+rVV10 with zero-point terms was off by 0.18 eV on average (8%), and missed our mark on the changes between like reactions (0.28 eV off, or about 100% of their mean size). On those molecules ωB97M-V (7%) and CCSD(T) (5%) met our marks. The highest step of one atom's removal didn't predict the measured activation energies of eight whole etches of Si and SiO₂, and missed our mark. Three of those, all by halogens or their atoms, had a stage for which no path to a stable product was found, and the other five were off by 0.8 eV on average (about 80%). These checks, and any counts of repeated searches, are from calculations in our DFT code, another code. The quickest 26 of 28 steps that were searched afresh in both codes had the same sort of outcome, though in one a search found only a part of the path. Their r²SCAN+rVV10 barriers and other energies differed by a mean 0.018 eV (under 2%), and by at most 0.05 eV but for two reaction energies (0.13 and 0.28 eV), whose searches probably found different products. The other 2 weren't compared. RPBE has no dispersion term, so can put a state that dispersion binds, as it does a large adsorbed molecule, far too high. The methods' agreement is therefore also counted without it. A value “on a cluster” is a hybrid's on the slab, corrected to the named method on a cluster that is cut from it, and so isn't independent of that hybrid's."], "members": [{"member": "HCl", "r²SCAN+rVV10": -0.24, "HSE06-D3(BJ)": -0.27, "rev-vdW-DF2": -0.24, "RPBE": 0.04, "ωB97M-V on a cluster": -0.24}, {"member": "HF", "r²SCAN+rVV10": -0.28, "HSE06-D3(BJ)": -0.23, "rev-vdW-DF2": -0.25, "RPBE": -0.04, "ωB97M-V on a cluster": -0.22}, {"member": "H₂O", "r²SCAN+rVV10": -0.28, "HSE06-D3(BJ)": -0.24, "rev-vdW-DF2": -0.24, "RPBE": 0.03, "ωB97M-V on a cluster": -0.23}], "agreement": {"margin": 0.03, "all methods but RPBE and ωB97M-V on a cluster": {"on_each_member's_sign": {"agree": 3, "disagree": 0}, "on_each_pair's_order": {"agree": 0, "disagree": 1, "too_close_to_tell": 2}}, "all methods": {"on_each_member's_sign": {"agree": 1, "disagree": 1, "too_close_to_tell": 1}, "on_each_pair's_order": {"agree": 0, "disagree": 1, "too_close_to_tell": 2}}, "HSE06-D3(BJ) against r²SCAN+rVV10": {"on_each_member's_sign": {"agree": 3, "disagree": 0}, "on_each_pair's_order": {"agree": 0, "disagree": 1, "too_close_to_tell": 2}, "mean_difference": 0.02, "mean_absolute_difference_as_percent_of_the_mean_size": 15.0, "mean_absolute_difference_in_changes_between_members_as_percent_of_their_mean_size": null}, "rev-vdW-DF2 against r²SCAN+rVV10": {"on_each_member's_sign": {"agree": 3, "disagree": 0}, "on_each_pair's_order": {"agree": 0, "disagree": 0, "too_close_to_tell": 3}, "mean_difference": 0.0233, "mean_absolute_difference_as_percent_of_the_mean_size": 8.8, "mean_absolute_difference_in_changes_between_members_as_percent_of_their_mean_size": null}, "RPBE against r²SCAN+rVV10": {"on_each_member's_sign": {"agree": 1, "disagree": 1, "too_close_to_tell": 1}, "on_each_pair's_order": {"agree": 1, "disagree": 0, "too_close_to_tell": 2}, "mean_difference": 0.277, "mean_absolute_difference_as_percent_of_the_mean_size": 103.8, "mean_absolute_difference_in_changes_between_members_as_percent_of_their_mean_size": null}, "ωB97M-V on a cluster against r²SCAN+rVV10": {"on_each_member's_sign": {"agree": 3, "disagree": 0}, "on_each_pair's_order": {"agree": 0, "disagree": 0, "too_close_to_tell": 3}, "mean_difference": 0.0367, "mean_absolute_difference_as_percent_of_the_mean_size": 13.8, "mean_absolute_difference_in_changes_between_members_as_percent_of_their_mean_size": null}}}, {"quantity": "the reaction energy, in eV", "methods_and_checks": ["Plane-wave PAW DFT on slabs in VASP 6.6.1, with no zero-point terms. A learned potential proposed the structures, r²SCAN+rVV10 converged them, and any other method is a single point on those. Where 17 saddles from the same search were set against experiments, mostly for small molecules on silicon and metals, r²SCAN+rVV10's energy from the gas was off by 0.38 eV on average (70% of their mean size), and too low in 16. Against seven measured activation energies of eliminations from silanes, halodisilanes and germanes in the gas, r²SCAN+rVV10 with zero-point terms was off by 0.18 eV on average (8%), and missed our mark on the changes between like reactions (0.28 eV off, or about 100% of their mean size). On those molecules ωB97M-V (7%) and CCSD(T) (5%) met our marks. The highest step of one atom's removal didn't predict the measured activation energies of eight whole etches of Si and SiO₂, and missed our mark. Three of those, all by halogens or their atoms, had a stage for which no path to a stable product was found, and the other five were off by 0.8 eV on average (about 80%). These checks, and any counts of repeated searches, are from calculations in our DFT code, another code. The quickest 26 of 28 steps that were searched afresh in both codes had the same sort of outcome, though in one a search found only a part of the path. Their r²SCAN+rVV10 barriers and other energies differed by a mean 0.018 eV (under 2%), and by at most 0.05 eV but for two reaction energies (0.13 and 0.28 eV), whose searches probably found different products. The other 2 weren't compared. RPBE has no dispersion term, so can put a state that dispersion binds, as it does a large adsorbed molecule, far too high. The methods' agreement is therefore also counted without it. A value “on a cluster” is a hybrid's on the slab, corrected to the named method on a cluster that is cut from it, and so isn't independent of that hybrid's."], "members": [{"member": "HCl", "r²SCAN+rVV10": 0.4, "HSE06-D3(BJ)": 0.66, "rev-vdW-DF2": 0.51, "RPBE": -0.09, "ωB97M-V on a cluster": 0.53}, {"member": "HF", "r²SCAN+rVV10": 0.48, "HSE06-D3(BJ)": 0.82, "rev-vdW-DF2": 0.63, "RPBE": 0.0, "ωB97M-V on a cluster": 0.61}, {"member": "H₂O", "r²SCAN+rVV10": 0.71, "HSE06-D3(BJ)": 1.02, "rev-vdW-DF2": 0.84, "RPBE": 0.25, "ωB97M-V on a cluster": 0.84}], "agreement": {"margin": 0.03, "all methods but RPBE and ωB97M-V on a cluster": {"on_each_member's_sign": {"agree": 3, "disagree": 0}, "on_each_pair's_order": {"agree": 3, "disagree": 0}}, "all methods": {"on_each_member's_sign": {"agree": 1, "disagree": 1, "too_close_to_tell": 1}, "on_each_pair's_order": {"agree": 3, "disagree": 0}}, "HSE06-D3(BJ) against r²SCAN+rVV10": {"on_each_member's_sign": {"agree": 3, "disagree": 0}, "on_each_pair's_order": {"agree": 3, "disagree": 0}, "mean_difference": 0.303, "mean_absolute_difference_as_percent_of_the_mean_size": 57.2, "mean_absolute_difference_in_changes_between_members_as_percent_of_their_mean_size": 25.8}, "rev-vdW-DF2 against r²SCAN+rVV10": {"on_each_member's_sign": {"agree": 3, "disagree": 0}, "on_each_pair's_order": {"agree": 3, "disagree": 0}, "mean_difference": 0.13, "mean_absolute_difference_as_percent_of_the_mean_size": 24.5, "mean_absolute_difference_in_changes_between_members_as_percent_of_their_mean_size": 12.9}, "RPBE against r²SCAN+rVV10": {"on_each_member's_sign": {"agree": 1, "disagree": 1, "too_close_to_tell": 1}, "on_each_pair's_order": {"agree": 3, "disagree": 0}, "mean_difference": -0.477, "mean_absolute_difference_as_percent_of_the_mean_size": 89.9, "mean_absolute_difference_in_changes_between_members_as_percent_of_their_mean_size": 9.7}, "ωB97M-V on a cluster against r²SCAN+rVV10": {"on_each_member's_sign": {"agree": 3, "disagree": 0}, "on_each_pair's_order": {"agree": 3, "disagree": 0}, "mean_difference": 0.13, "mean_absolute_difference_as_percent_of_the_mean_size": 24.5, "mean_absolute_difference_in_changes_between_members_as_percent_of_their_mean_size": 0.0}}}]}